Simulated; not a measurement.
{"formula": "La3BiO6", "space_group": "R-3", "property": "Seebeck coefficient against doping and temperature", "of": {"carriers": "holes"}, "method": {"name": "Boltzmann equation at a constant relaxation time, on r²SCAN's bands with spin–orbit coupling", "program": "The DFT code and BoltzTraP2 26.3.1", "known_error": "In our only tests with gaps over 1 eV in r²SCAN, on three oxides and TiCoSb, whose gaps reach 2.2 eV, it fell short of all 14 measured coefficients, typically by a third."}, "notes": ["BoltzTraP2 interpolated the bands from 58 k-points that symmetry leaves distinct, and misses further points near the edges by about 1 meV.", "Each mass is that of one parabolic band with as many holes and the same conductivity or Seebeck coefficient.", "The values without an axis are for grains of all orientations side by side.", "While one sign of carrier conducts, the coefficient depends on how the relaxation time changes with energy, and not on its length. The second set of values has scattering in proportion to the density of states, which in doped crystals missed measurements by more, nearly always falling short, and sometimes had the wrong sign.", "The highest power factor is sought among the dopings of 10¹⁷ to 10²¹ per cm³ that give the coefficient the carriers' own sign, and leave the Fermi level within 0.5 eV of the gap.", "Doping only moves the Fermi level in the static crystal's bands, which is crude at 10²¹ per cm³. Phonon drag and polarons are left out, and whether the crystal can be so doped or so heated isn't calculated.", "The remaining notes are on the crystal's structure and ground state.", "With spin–orbit coupling a gap in r²SCAN is usually too narrow, so it needn't be nearer the real one than the gap without."], "structure": {"cell": {"a": 10.253, "c": 11.95}, "sites": [["La", "18f", 0.0389, 0.2656, 0.2087], ["Bi", "3a", 0, 0, 0], ["Bi", "3b", 0, 0, 0.5], ["O", "18f", 0.028, 0.1879, 0.8713], ["O", "18f", 0.0287, 0.2192, 0.4045]], "relaxed_in": "r²SCAN", "starting_structure": "a calculated one from the Alexandria database"}, "values": {"net_doping_per_cm3": [1e+18, 1e+19, 1e+20, 1e+21], "seebeck_coefficient_microvolt_per_K": {"300 K": [693, 495, 296, 97], "600 K": [728, 530, 330, 123], "900 K": [740, 542, 343, 133]}, "seebeck_coefficient_with_scattering_by_density_of_states_microvolt_per_K": {"300 K": [666, 468, 273, 92], "600 K": [723, 524, 326, 125], "900 K": [742, 543, 344, 139]}, "seebeck_coefficient_by_axis_microvolt_per_K": {"a": {"300 K": [704, 505, 307, 109], "600 K": [736, 538, 339, 130], "900 K": [746, 547, 348, 138]}, "c": {"300 K": [682, 484, 285, 83], "600 K": [718, 519, 320, 112], "900 K": [733, 535, 335, 127]}}, "conductivity_over_relaxation_time_1e18_per_ohm_m_s": {"300 K": [0.0086, 0.086, 0.85, 7.3], "600 K": [0.0064, 0.064, 0.63, 5.4], "900 K": [0.0049, 0.049, 0.49, 4.2]}, "conductivity_over_relaxation_time_by_axis_1e18_per_ohm_m_s": {"a": {"300 K": [0.0067, 0.067, 0.67, 6.2], "600 K": [0.0054, 0.054, 0.54, 4.8], "900 K": [0.0043, 0.043, 0.43, 3.7]}, "c": {"300 K": [0.012, 0.12, 1.2, 9.6], "600 K": [0.0085, 0.084, 0.83, 6.7], "900 K": [0.0062, 0.062, 0.61, 5.1]}}, "fermi_level_below_the_valence_band_top_eV": {"300 K": [-0.15, -0.09, -0.03, 0.05], "600 K": [-0.35, -0.23, -0.11, 0.03], "900 K": [-0.56, -0.38, -0.2, 0.0]}, "conductivity_mass_in_electron_masses": {"300 K": [3.3, 3.3, 3.3, 3.9], "600 K": [4.4, 4.4, 4.4, 5.2], "900 K": [5.7, 5.7, 5.8, 6.8]}, "seebeck_mass_in_electron_masses": {"300 K": [4.7, 4.7, 4.6, 3.5], "600 K": [3.1, 3.1, 3.0, 2.3], "900 K": [2.3, 2.3, 2.2, 1.7]}, "highest_power_factor_over_relaxation_time_1e10_W_per_m_K2_s": {"300 K": 10, "600 K": 11, "900 K": 9.1}, "doping_at_that_power_factor_per_cm3": {"300 K": 4e+20, "600 K": 4e+20, "900 K": 5e+20}, "seebeck_coefficient_at_that_power_factor_microvolt_per_K": {"300 K": 184, "600 K": 198, "900 K": 199}, "gap_of_these_bands_eV": 2.8}, "ground_state": {"method": "r²SCAN", "program": "dft", "energy_above_hull_meV_per_atom": 56, "magnetic_order": "none"}, "notes_on_the_results": {"notes": ["The bands have a gap of 2.80 eV, against a gap of 3.12 eV without spin–orbit coupling. r²SCAN puts empty f bands too low and filled ones too high, so these results would be unreliable if the narrow f bands of La lay near a band edge, which this calculation doesn't tell.", "Within 0.3 eV of their top, the valence bands have maxima at a point near k = (0, 0, 1) (2 valleys). Here k is in the reciprocal axes of the conventional cell. Valleys with a barrier of under 15 meV between them count as one.", "The remaining notes are on the crystal's structure and ground state.", "Without spin–orbit coupling, a wide gap in r²SCAN of an oxide of Bi is typically within about 10% of the measured edge of absorption."]}, "run_times": {"this_property": ["r²SCAN+SOC single point with band energies, 2 runs (20 atoms, 32 k-points): 31 s (bands at 22 k-points) and 60 s (bands at 76 k-points) on 16 vCPUs (AMD EPYC).", "BoltzTraP2, band interpolation and Boltzmann transport (20 atoms, 9 bands, 58 irreducible k-points): 5 s on 4 vCPUs (Intel Xeon).", "BoltzTraP2, band interpolation and search for valleys (20 atoms, 9 bands, 58 irreducible k-points): 2 s on 4 vCPUs (Intel Xeon).", "Together these used 25 vCPU-minutes."]}}